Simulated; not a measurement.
{"formula": "PbSe", "space_group": "Fm-3m", "property": "point defect", "of": {"defect": "Co on Pb's site"}, "method": {"name": "HSE06 supercell at one k-point, with the atoms relaxed from where r²SCAN+rVV10 left them after a search in PBEsol, and corrected for its size, with r²SCAN+rVV10's changes of energy in a larger supercell of 128 atoms", "program": "VASP 6.6.1, with our DFT code for the band gap and the permittivities, and pydefect 0.10.1 for the correction", "known_error": "Twelve levels of V to Ni in five semiconductors, none an oxide or halide, lay 0.2 eV too near the valence band on average and up to 0.75; those tests had no larger supercell and no relaxation in the hybrid."}, "notes": ["Charges from +3 to −1 were calculated, in a supercell of 54 atoms whose images lie 13.0 Å apart. There, at one mean-value k-point, away from Γ, VASP relaxed 23 defect structures with PBEsol, and then, with r²SCAN+rVV10, the best at each charge that the defect held. A relaxation stops, often at its first step in the second functional, once it is predicted to gain under 4 meV more in the first or 8 meV in the second, and that gain is counted. One that runs out of steps may have up to 50 meV left. The size correction (after Kumagai and Oba) uses a static permittivity of over 200.", "Where Co has a partly filled d or f shell, its levels are less sure, since its starting structures and spins are r²SCAN's, and a hybrid too can misplace such a shell.", "The remaining notes are on the crystal's structure and ground state.", "Without spin–orbit coupling, the gap in r²SCAN+rVV10 of a compound of Pb, Bi or Po can be far wider than the real one, as it is in PbTe and Bi₂Te₃.", "With spin–orbit coupling a gap in r²SCAN+rVV10 is usually too narrow, so it needn't be nearer the real one than the gap without."], "caution": "Some of these results are doubtful; see the notes after them.", "values": {"host_band_gap_eV": 0.72, "stable_charges": [0], "transition_levels": []}, "structure": {"cell": {"a": 6.14}, "sites": [["Pb", "4a", 0, 0, 0], ["Se", "4b", 0.5, 0.5, 0.5]], "relaxed_in": "r²SCAN+rVV10", "starting_structure": "a measured one from the Crystallography Open Database"}, "ground_state": {"method": "r²SCAN+rVV10", "program": "our DFT code", "energy_above_hull_meV_per_atom": 0, "magnetic_order": "none"}, "notes_on_the_results": {"notes": ["VASP then relaxed the perfect cell and three of the defect's structures in HSE06, on the same lattice but without dispersion forces. The perfect cell's atoms hardly moved. The valence-band top is the perfect cell's highest level, moved by r²SCAN's step from its k-point to the true top, and the gap of 0.7 eV is HSE06's by our DFT code. Spin–orbit coupling is left out, and may narrow that gap by up to about 1 eV.", "With r²SCAN+rVV10, VASP also relaxed the states that are stable or nearly so in a larger supercell, of 128 atoms whose images lie 17.4 Å apart, and corrected them likewise. That changed their energies by +0.29 eV at 0 and +0.25 eV at −1. HSE06 wasn't run in that cell, and its energies at those charges are given the same changes.", "The defect is neutral at every Fermi level, with no level found in the gap. No positive state was found to be stable in the gap. No negative state was found to be stable in the gap (though the crossing (0/−1) lies only 0.37 eV inside the conduction band).", "Counting from the valence-band top, the study from r²SCAN+rVV10's energies, in the same gap, has no level in the gap.", "At a charge of 0, with three unpaired electrons and 94% of the atoms' spin on one Co, it has 4 Se at 2.53 Å, where Pb had 6 Se at 3.07 Å, and lies 0.6 Å off the site.", "The defect's own relaxation in HSE06 gained 0.01 eV at +1, 0.03 eV at 0 and 0.04 eV at −1.", "Places off the site weren't searched at a charge of +1, and so small an ion may lie lower at one. Only the nearest neighbours are listed, so longer bonds may be left out.", "The remaining notes are on the crystal's structure and ground state.", "An estimate puts this formula's other structure higher. It rests on a stored DFT result in our DFT code's r²SCAN+rVV10."]}, "run_times": {"this_property": ["Our DFT code, r²SCAN single point, 2 runs (2 atoms): 3 s (6×6×6 k-mesh) and 5 s (9×9×9 k-mesh) on 4 vCPUs.", "Our DFT code, r²SCAN single point with band energies, 3 runs (2 atoms, 7×7×7 k-mesh): from 3 s (bands at 3 k-points) to 5 s (bands at 4 k-points) on 4 vCPUs, summing to 13 s.", "Our DFT code, HSE06 single point (2 atoms, 6×6×6 k-mesh): 5 s on 16 vCPUs (AMD EPYC).", "Our DFT code, r²SCAN DFPT Γ-point phonons, permittivity and Born charges with their ground state (2 atoms, 9×9×9 k-mesh, 9×9×9 k-mesh for the density and further k-points of its own for the field's response): 30 s on 4 vCPUs (Intel Xeon).", "Our DFT code, r²SCAN DFPT Γ-point phonons with their ground state (2 atoms, 14×14×14 k-mesh): 6 s on 16 vCPUs (AMD EPYC).", "pydefect, finite-size charge corrections, 30 runs: 2 to 3 s each on 4 vCPUs, summing to 62 s.", "Its runs, timed or not, include those on the perfect crystal, and the semilocal search for the defect's structures."]}}